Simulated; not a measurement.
{"formula": "ScMgNiIr", "space_group": "F-43m", "property": "relaxed structure and formation energy", "method": {"name": "r²SCAN", "program": "our DFT code", "known_error": "On magnetic metals in our tests, it missed measured formation enthalpies by 0.08 eV per atom and volumes by 2% on average. Its competing phases and elements may have used any of our builds. Put on one zero, their energies agreed within 0.13 meV per atom in nine of ten, but about one magnetic run in fifty ended in another state."}, "notes": ["A learned potential took the relaxation's first steps, and DFT finished it. No distortion of lower symmetry was looked for, except any that an order of spins or orbitals brings, so the crystal may be unstable against one.", "The values with spin–orbit coupling rest on a further run, with no atom moved and the spins started along c. All the others leave it out. In our tests on six compounds, our DFT code and VASP differed by 0.01 eV per atom on average in the coupling's effect on the formation energy.", "The hull is built from a list of measured and predicted phases of these elements, in the same method. Most of those were relaxed by a learned potential and then loosely by DFT, which in a few left the potential's cell as it was.", "In our tests the cohesive energies of 22 transition metals missed by 0.4 eV per atom on average, and a compound carries its elements' errors in proportion.", "The states at the Fermi level are averaged over about 0.1 eV.", "Our list of phases has no other structure of this formula, so none was compared."], "caution": "Some of these results are doubtful; see the notes after them.", "values": {"formation_energy_eV_per_atom": -0.585, "energy_above_hull_meV_per_atom": 67, "cohesive_energy_eV_per_atom": 4.96, "band_gap_eV": 0.0, "states_at_fermi_level_per_eV_per_atom": 0.3, "unenhanced_sommerfeld_coefficient_mJ_per_K2_per_mol_of_atoms": 0.71, "density_g_per_cm3": 8.72, "volume_Å3_per_atom": 15.25, "magnetic_order": "ferromagnetic", "kind_of_order_is_decided_in_this_method": false, "net_moment_μB_per_formula_unit": 0.17, "formation_energy_with_spin_orbit_eV_per_atom": -0.57, "band_gap_with_spin_orbit_eV": 0.0, "states_at_fermi_level_with_spin_orbit_per_eV_per_atom": 0.3, "dimensions_of_bonding": 3, "is_polar": false, "nearest_neighbours_Å": {"Mg–Ni": 2.71, "Sc–Ir": 2.71, "Sc–Ni": 2.71}, "neighbours": {"Sc": "4 Ni at 2.71 Å, 4 Ir at 2.71 Å and 6 Mg at 3.12 Å", "Mg": "4 Ni at 2.71 Å, 4 Ir at 2.71 Å and 6 Sc at 3.12 Å", "Ni": "4 Sc at 2.71 Å, 4 Mg at 2.71 Å and 6 Ir at 3.12 Å", "Ir": "4 Sc at 2.71 Å, 4 Mg at 2.71 Å and 6 Ni at 3.12 Å"}, "lowest_mixture_of_other_formulas": [{"formula": "ScIr", "space_group": "Pm-3m", "share_of_atoms": 0.375, "formation_energy_eV_per_atom": -1.122, "structure_is_from": "the Materials Project"}, {"formula": "ScMgNi4", "space_group": "F-43m", "share_of_atoms": 0.375, "formation_energy_eV_per_atom": -0.381, "structure_is_by_analogy": true}, {"formula": "Mg3Ir", "space_group": "P6_3cm", "share_of_atoms": 0.25, "formation_energy_eV_per_atom": -0.35, "structure_is_from": "the Materials Project"}], "energy_above_that_mixture_meV_per_atom": 67}, "structure": {"cell": {"a": 6.249}, "sites": [["Sc", "4a", 0, 0, 0], ["Mg", "4b", 0.5, 0.5, 0.5], ["Ni", "4c", 0.25, 0.25, 0.25], ["Ir", "4d", 0.75, 0.75, 0.75]], "relaxed_in": "r²SCAN", "before_relaxation": {"source": "a calculated one from the Alexandria database", "space_group": "F-43m", "cell": {"a": 6.296}, "sites": [["Sc", "4a", 0, 0, 0], ["Mg", "4b", 0.5, 0.5, 0.5], ["Ni", "4c", 0.25, 0.25, 0.25], ["Ir", "4d", 0.75, 0.75, 0.75]]}}, "notes_on_the_results": {"notes": ["The formation energy is relative to hcp Sc (ferromagnetic in r²SCAN, unlike the real metal; the moments lower that metal by about 40 meV per Sc atom), hcp Mg, ferromagnetic fcc Ni and fcc Ir.", "The magnetic order is undecided, since the lowest states are too close to rank with confidence. DFT often gives a metal weak moments that the real one lacks, so this one's may not be real.", "Its electrons could fill whole bands, but these overlap the next by at least 1.21 eV."]}, "run_times": {"relaxation_and_ground_state": ["The learned potential PET-OMat, first guess at the structure, which DFT may not use (4 atoms): 9 s on 4 vCPUs (AMD EPYC).", "Our DFT code, r²SCAN single point, 6 runs: from 5 s (4 atoms, 5×5×5 k-mesh, spin-polarised) to 22 s (16 atoms, 128 k-points, spin-polarised, light settings) on 4 vCPUs (AMD EPYC), summing to 58 s.", "Our DFT code, r²SCAN single point (8 atoms, 1,728 k-points, spin-polarised): 23 s on 16 vCPUs (AMD EPYC).", "Our DFT code, r²SCAN relaxation, 2 runs (4 atoms, 9×9×9 k-mesh, spin-polarised, 4 steps): 10 to 13 s each on 4 vCPUs (AMD EPYC).", "Our DFT code, r²SCAN relaxation, 3 runs (spin-polarised, 4 steps): from 7 s (4 atoms, 15×15×15 k-mesh) to 34 s (8 atoms, 1,728 k-points) on 16 vCPUs (AMD EPYC), summing to 52 s.", "Our DFT code, r²SCAN single point with band energies (4 atoms, 3,456 k-points, bands at 132 k-points, spin-polarised): 20 s on 4 vCPUs (AMD EPYC).", "Our DFT code, r²SCAN single point with density of states (4 atoms, 13×13×13 k-mesh, spin-polarised): 16 s on 4 vCPUs (AMD EPYC).", "Our DFT code, r²SCAN+SOC single point with density of states (4 atoms, 13×13×13 k-mesh): 28 s on 16 vCPUs (AMD EPYC).", "Together these used 36 vCPU-minutes."]}}